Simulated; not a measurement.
{"formula": "Ca2AgAu", "space_group": "Amm2", "property": "plasma frequency and Fermi velocity", "method": {"name": "r²SCAN", "program": "The DFT code and BoltzTraP2 26.3.1", "known_error": "In our tests on 28 metals, its plasma frequencies missed the measured ones by 13% in the median and were mostly too high, most of all in the magnets Fe and FeSn, at 1.7 and 2.6 times the measured."}, "notes": ["BoltzTraP2 interpolated the bands from 318 irreducible k-points. The sums over the Fermi surface are at 300 K, without spin–orbit coupling. The plasma frequency is Drude's, unscreened. All electrons are taken to have one mean free path λ, which isn't calculated. Correlations that make electrons heavier are left out."], "structure": {"cell": {"a": 4.605, "b": 4.038, "c": 11.141}, "sites": [["Ca", "2a", 0, 0, 0], ["Ca", "2b", 0.5, 0, 0.2813], ["Ag", "2a", 0, 0, 0.7159], ["Au", "2b", 0.5, 0, 0.563]], "relaxed_in": "r²SCAN", "starting_structure": "a calculated one from the Open Quantum Materials Database"}, "values": {"plasma_frequency_eV": 4.74, "rms_fermi_velocity_1e5_m_per_s": 5.81, "resistivity_times_mean_free_path_1e-16_ohm_m2": 14.5, "lowest_plasma_frequency_eV": 4.05, "highest_plasma_frequency_eV": 5.6, "resistivity_times_mean_free_path_along_best_axis_1e-16_ohm_m2": 11.1, "resistivity_times_mean_free_path_along_worst_axis_1e-16_ohm_m2": 18.7}, "ground_state": {"method": "r²SCAN", "program": "dft", "energy_above_hull_meV_per_atom": 0, "magnetic_order": "none"}, "notes_on_the_results": {"notes": ["The plasma frequency is 5.60 eV along a, 4.43 along c and 4.05 along b, with a root mean square of 4.74. On their own k-mesh, these sums have 0.66 states per eV and atom at the Fermi level.", "The resistivity times λ is 11.1 × 10⁻¹⁶ Ω m² along a, 15.6 along c and 18.7 along b, with a harmonic mean of 14.5."]}, "run_times": {"this_property": ["r²SCAN single point with band energies, 3 runs (4 atoms, 420 k-points): from 19 s (bands at 136 k-points) to 26 s (bands at 320 k-points) on 4 vCPUs (AMD EPYC), summing to 67 s.", "BoltzTraP2, band interpolation and Boltzmann transport, 2 runs (4 atoms, 4 bands): 10 s (136 irreducible k-points) and 10 s (318 irreducible k-points) on 4 vCPUs (AMD EPYC).", "Together these used 5.8 vCPU-minutes."]}}